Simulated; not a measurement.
{"formula": "AlAs", "space_group": "F-43m", "property": "a dopant's or impurity's charge states, levels and formation energy", "of": {"defect": "Cr on Al's site"}, "series": ["Guests on Al's site in AlAs (F-43m)", "Cr on Al's site in different crystals"], "results": {"r²SCAN": {"method": {"name": "r²SCAN supercell at one k-point, searched from several starting structures in PBEsol, corrected for its size, and set against HSE06's band edges, with the energies of the states that are stable or nearly so from a larger supercell of 128 atoms", "program": "VASP 6.6.1 for the supercells and the alignment of the band edges, and our DFT code for the host's permittivities, gap in HSE06 and competing phases, with our own scripts for the search, the relaxations and the size correction", "known_error": "As it's run here, against 45 measured levels of 3d metals on a site (19 in Si or Ge), this method was 0.21 eV off on average, or 17% of the gap (101% at worst), and mostly too high, where guessing mid-gap is 24% off. Any that it didn't find in the gap (8) count as at its edge. That missed our pass mark, since it often mistook the change from one guest to another. As it's run here, 30 levels of 3d metals were 0.19 eV from measured ones on average, or 22% of their mean depth, and mostly too high. Any that it didn't find in the gap (1) count as at its edge. The tests of the method as it's run here weren't blind: the calculation, and our rules for which values count, were refined after results on those cases had been seen, though nothing was fitted to them. With earlier builds and no larger supercell, a blind test passed our mark on 28 levels of Ti to Cu, nearly all in tetrahedral semiconductors, whose depths were 0.18 eV from measured ones on average (21% of the mean depth), though both in gaps of over 3.5 eV were 0.8 eV too high. Formation energies were checked only for 8 interstitial 3d metals in Si, and were 0.43 eV (16%) from measured ones on average, and mostly too low.", "formation_energies": "They are VASP's, all shifted by under 0.01 eV, which is our DFT code's difference from it on single points at a charge of 0, each with its own elements. That is because VASP's PAW files here are lighter."}, "values": {"host_band_gap_in_HSE06_eV": 2.09, "stable_charges": [1, 0, -1], "transition_levels": [{"charges": "+1/0", "above_valence_band_eV": 0.56, "below_conduction_band_eV": 1.53}, {"charges": "0/-1", "above_valence_band_eV": 1.32, "below_conduction_band_eV": 0.77}], "formation_energy_with_fermi_level_at_valence_band_top_eV": {"+1": 0.89, "0": 1.44, "-1": 2.76, "-2": 4.9}, "formation_energy_with_fermi_level_in_mid_gap_eV": 1.44, "growth_for_these_energies": {"favours_the_defect": "most", "chemical_potentials_from_elements_at_0_K_eV": {"Cr": -0.02, "Al": -0.48}, "in_equilibrium_with": ["solid CrAs from the Materials Project"]}, "unpaired_electrons": {"+1": 2, "0": 3, "-1": 4}}, "bader_charges": {"method": "Bader's partition of r²SCAN's density in our DFT code, on VASP's structures and spins, in units of e. They are usually much smaller than formal charges.", "by_the_cell's_charge": {"+1": {"guest": 1.05, "atom_that_it_replaces": 2.11, "nearest_neighbours": [{"element": "As", "count": 4, "mean_charge": -1.7, "in_the_perfect_crystal": -2.11}]}, "0": {"guest": 1.04, "atom_that_it_replaces": 2.11, "nearest_neighbours": [{"element": "As", "count": 4, "mean_charge": -1.84, "in_the_perfect_crystal": -2.11}]}, "−1": {"guest": 0.94, "atom_that_it_replaces": 2.11, "nearest_neighbours": [{"element": "As", "count": 4, "mean_charge": -1.96, "in_the_perfect_crystal": -2.11}]}}}, "second_code": {"method": "Our DFT code repeated the stable states in r²SCAN as single points on VASP's structures and spins, with its own PAW files and its own energies of the elements. It then searched each for a lower electronic state, with the spin free and the atoms held. The structures, the band edges, any change in a larger supercell and any hydrogen-like estimate are taken from the first calculation, so those aren't checked.", "levels_above_valence_band": {"(+1/0)": {"VASP_eV": 0.56, "dft_eV": 0.57, "difference_as_percent_of_the_gap": 0.5}, "(0/−1)": {"VASP_eV": 1.32, "dft_eV": 1.33, "difference_as_percent_of_the_gap": 0.7}}, "formation_energy_from_the_elements_in_mid_gap": {"VASP_eV": 1.9, "dft_eV": 1.9, "difference_as_percent": 0.1}, "search_by_charge": {"+1": "It found no state more than 0.05 eV lower.", "0": "It found no state more than 0.05 eV lower.", "−1": "It found no state more than 0.05 eV lower."}}}, "HSE06": {"method": {"name": "HSE06 supercell at one k-point, with the atoms relaxed from where r²SCAN left them after a search in PBEsol, and corrected for its size, with r²SCAN's changes of energy in a larger supercell of 128 atoms", "program": "Our DFT code, after the semilocal runs in VASP 6.6.1, with our own scripts for the search, the relaxations and the size correction", "known_error": "As it's run here, against 45 measured levels of 3d metals on a site (19 in Si or Ge), this method was 0.18 eV off on average, or 16% of the gap (101% at worst), where guessing mid-gap is 24% off. Any that it didn't find in the gap (7) count as at its edge. That missed our pass mark, since it often mistook the change from one guest to another. As it's run here, 30 levels of 3d metals were 0.18 eV from measured ones on average, or 21% of their mean depth. Any that it didn't find in the gap (5) count as at its edge. The tests of the method as it's run here weren't blind: the calculation, and our rules for which values count, were refined after results on those cases had been seen, though nothing was fitted to them."}, "values": {"host_band_gap_eV": 2.09, "stable_charges": [1, 0, -1], "transition_levels": [{"charges": "+1/0", "above_valence_band_eV": 0.29, "below_conduction_band_eV": 1.8}, {"charges": "0/-1", "above_valence_band_eV": 1.06, "below_conduction_band_eV": 1.03}], "capture_of_a_carrier": {"charge_before": -1, "captures": "hole", "zero_phonon_line_eV": 1.06, "relaxation_energy_eV": 0.19, "mean_phonon_energy_meV": 36, "huang_rhys_factor": 5.3, "classical_barrier_to_nonradiative_capture_eV": 0.97, "emission_peak_if_radiative_eV": 0.86, "emission_width_at_300_K_eV": 0.25}}}, "DD-RSH-CAM": {"method": {"name": "DD-RSH-CAM supercell at one k-point, with the atoms relaxed from where r²SCAN left them after a search in PBEsol, and corrected for its size, with r²SCAN's changes of energy in a larger supercell of 128 atoms", "program": "Our DFT code, after the semilocal runs in VASP 6.6.1, with our own scripts for the search, the relaxations and the size correction", "known_error": "As it's run here, against 42 measured levels of 3d metals on a site (19 in Si or Ge), this method was 0.23 eV off on average, or 19% of the gap (89% at worst), where guessing mid-gap is 24% off. Any that it didn't find in the gap (7) count as at its edge. That missed our pass mark, since it often mistook the change from one guest to another. It gave no value for 3 more. As it's run here, 27 levels of 3d metals were 0.44 eV from measured ones on average, or 51% of their mean depth. We count that as a miss. Any that it didn't find in the gap (7) count as at its edge. It gave no value for 3 more, which may be the harder ones. The tests of the method as it's run here weren't blind: the calculation, and our rules for which values count, were refined after results on those cases had been seen, though nothing was fitted to them."}, "values": {"host_band_gap_eV": 2.23, "stable_charges": [1, 0, -1], "transition_levels": [{"charges": "+1/0", "above_valence_band_eV": 0.23, "below_conduction_band_eV": 2.01}, {"charges": "0/-1", "above_valence_band_eV": 0.86, "below_conduction_band_eV": 1.37}], "capture_of_a_carrier": {"charge_before": 0, "captures": "electron", "zero_phonon_line_eV": 1.37, "relaxation_energy_eV": 0.21, "mean_phonon_energy_meV": 36, "huang_rhys_factor": 5.9, "classical_barrier_to_nonradiative_capture_eV": 1.62, "emission_peak_if_radiative_eV": 1.16, "emission_width_at_300_K_eV": 0.26}}}}, "formation_energy_from_the_elements_in_mid_gap": {"about": "The guest comes from its element at 0 K, and any atom that it replaces returns to its own, so no compound limits their chemical potentials. The Fermi level is in the middle of HSE06's gap, and each method has its own lowest charge there. The elements have r²SCAN's structures and magnetic orders in each method, but for weak moments and moves worth under 0.05 eV, and any change that r²SCAN found in a larger supercell is added in each. Unless it's noted otherwise, the r²SCAN and rev-vdW-DF2 values are VASP's, shifted by our DFT code's difference from it on single points in r²SCAN. The HSE06 value comes from the same code and supercells as its levels, with no dispersion forces. The rev-vdW-DF2 value comes from single points in VASP on r²SCAN's structures and spins, at each charge within 0.5 eV of the lowest in r²SCAN. HSE06's and rev-vdW-DF2's formation energies haven't been checked against measurements. HSE06's value rests on elemental Cr, and a hybrid is poorly suited to a magnetic metal.", "r²SCAN": {"program": "VASP, shifted towards our DFT code", "charge": 0, "energy_eV": 1.9}, "HSE06": {"program": "our DFT code", "charge": 0, "energy_eV": 1.84, "by_charge_with_fermi_level_at_valence_band_top_eV": {"+1": 1.56, "0": 1.84, "−1": 2.9}}, "rev-vdW-DF2": {"program": "VASP, shifted towards our DFT code", "charge": 0, "energy_eV": 2.23}, "agreement": {"on_the_sign": "they agree", "spread_eV": 0.39, "spread_as_percent_of_the_mean_size": 20}}, "explaining_quantities": {"about": "These are for the first supercell, and the charges that came out stable, except those whose energy is only an estimate. Each functional relaxes from the last one's structure, and stops once it's predicted to gain under 8 meV more (16 in r²SCAN, after its first step), so distances may be a few hundredths of an Å off its own minimum, or still the last one's. One k-point can split bonds that should be equal, by as much as 6% for a soft centre in a narrow gap, and so a splitting of that size doesn't show a real distortion. A guest's move off its site may be false too. Orbitals are Kohn–Sham ones at the supercell's one k-point, which misses the band edges, and count from that functional's own valence-band top with no correction for the cell's charge, so they aren't transition levels. The nearest atoms needn't all be bonded.", "host_band_edges_on_r²SCAN's_structure_with_the_mean_potentials_aligned": {"r²SCAN": {"valence_band_top_eV": 0.0, "conduction_band_bottom_eV": 1.81}, "HSE06": {"valence_band_top_eV": -0.24, "conduction_band_bottom_eV": 1.85}}, "host_static_permittivity_in_r²SCAN_principal_values": [10.2, 10.2, 10.2], "r²SCAN": {"moments_and_shares": "within VASP's atomic spheres", "nearest_atoms_of_the_replaced_atom_Å": {"As": [2.46, 2.46, 2.46, 2.46]}, "by_charge": {"+1": {"nearest_atoms_Å": {"As": [2.44, 2.44, 2.44, 2.44]}, "guest_off_its_site_Å": 0.07, "largest_move_of_a_host_atom_Å": 0.07, "the_cell's_moment_μB": 2, "moment_on_the_guest_μB": 2.61, "highest_filled_orbital": {"eV": -0.17, "percent_on_the_guest": 3}, "lowest_empty_orbital": {"eV": 0.51, "percent_on_the_guest": 63}}, "0": {"nearest_atoms_Å": {"As": [2.46, 2.47, 2.48, 2.48]}, "guest_off_its_site_Å": 0.06, "largest_move_of_a_host_atom_Å": 0.1, "the_cell's_moment_μB": 3, "moment_on_the_guest_μB": 2.96, "highest_filled_orbital": {"eV": 0.3, "percent_on_the_guest": 58}, "lowest_empty_orbital": {"eV": 0.99, "percent_on_the_guest": 64}}, "-1": {"nearest_atoms_Å": {"As": [2.48, 2.48, 2.5, 2.51]}, "guest_off_its_site_Å": 0.01, "largest_move_of_a_host_atom_Å": 0.06, "the_cell's_moment_μB": 4, "moment_on_the_guest_μB": 3.29, "highest_filled_orbital": {"eV": 1.03, "percent_on_the_guest": 69}, "lowest_empty_orbital": {"eV": 1.53, "percent_on_the_guest": 69}}}}, "HSE06": {"moments_and_shares": "Hirshfeld's and Voronoi's, in our DFT code", "nearest_atoms_of_the_replaced_atom_Å": {"As": [2.46, 2.46, 2.46, 2.46]}, "by_charge": {"+1": {"nearest_atoms_Å": {"As": [2.46, 2.46, 2.46, 2.46]}, "guest_off_its_site_Å": 0.08, "largest_move_of_a_host_atom_Å": 0.06, "the_cell's_moment_μB": 2, "moment_on_the_guest_μB": 3.09, "highest_filled_orbital": {"eV": -0.21, "percent_on_the_guest": 2}, "lowest_empty_orbital": {"eV": 0.88, "percent_on_the_guest": 42}}, "0": {"nearest_atoms_Å": {"As": [2.47, 2.48, 2.48, 2.48]}, "guest_off_its_site_Å": 0.07, "largest_move_of_a_host_atom_Å": 0.1, "the_cell's_moment_μB": 3, "moment_on_the_guest_μB": 3.34, "highest_filled_orbital": {"eV": -0.09, "percent_on_the_guest": 25}, "lowest_empty_orbital": {"eV": 1.41, "percent_on_the_guest": 46}}, "-1": {"nearest_atoms_Å": {"As": [2.48, 2.48, 2.52, 2.52]}, "guest_off_its_site_Å": 0.01, "largest_move_of_a_host_atom_Å": 0.06, "the_cell's_moment_μB": 4, "moment_on_the_guest_μB": 3.69, "highest_filled_orbital": {"eV": 0.55, "percent_on_the_guest": 35}, "lowest_empty_orbital": {"eV": 2.18, "percent_on_the_guest": 52}}}}, "DD-RSH-CAM": {"moments_and_shares": "Hirshfeld's and Voronoi's, in our DFT code", "nearest_atoms_of_the_replaced_atom_Å": {"As": [2.46, 2.46, 2.46, 2.46]}, "by_charge": {"+1": {"nearest_atoms_Å": {"As": [2.5, 2.51, 2.53, 2.53]}, "guest_off_its_site_Å": 0.1, "largest_move_of_a_host_atom_Å": 0.13, "the_cell's_moment_μB": 2, "moment_on_the_guest_μB": 3.45, "highest_filled_orbital": {"eV": -0.19, "percent_on_the_guest": 1}, "lowest_empty_orbital": {"eV": 0.84, "percent_on_the_guest": 24}}, "0": {"nearest_atoms_Å": {"As": [2.49, 2.5, 2.51, 2.51]}, "guest_off_its_site_Å": 0.08, "largest_move_of_a_host_atom_Å": 0.12, "the_cell's_moment_μB": 3, "moment_on_the_guest_μB": 3.52, "highest_filled_orbital": {"eV": -0.16, "percent_on_the_guest": 1}, "lowest_empty_orbital": {"eV": 1.38, "percent_on_the_guest": 32}}, "-1": {"nearest_atoms_Å": {"As": [2.51, 2.51, 2.55, 2.56]}, "guest_off_its_site_Å": 0.01, "largest_move_of_a_host_atom_Å": 0.1, "the_cell's_moment_μB": 4, "moment_on_the_guest_μB": 3.76, "highest_filled_orbital": {"eV": 0.26, "percent_on_the_guest": 20}, "lowest_empty_orbital": {"eV": 2.77, "percent_on_the_guest": 27}}}}}, "structure": {"host": {"relaxed_in": "r²SCAN", "relaxed_by": "our DFT code", "cell": {"a": 5.679}, "sites": [["Al", "4a", 0, 0, 0], ["As", "4c", 0.25, 0.25, 0.25]], "starting_structure": "a measured one from the Crystallography Open Database"}, "defect_in_r²SCAN": {"supercell_vectors_Å": [[-8.518, 0.0, 8.518], [0.0, 8.518, 8.518], [-8.518, 8.518, 0.0]], "the_16_nearest_atoms_from_the_guest_by_charge_Å": {"+1": [["As", -1.44, -1.36, 1.42], ["As", 1.43, -1.36, -1.44], ["As", 1.38, 1.47, 1.37], ["As", -1.38, 1.46, -1.38], ["Al", 0.02, -2.79, 2.86], ["Al", 2.86, -2.79, 0.02], ["Al", -2.87, -2.79, -0.04], ["Al", -0.04, -2.79, -2.87], ["Al", 2.84, 0.05, 2.84], ["Al", -2.85, 0.05, -2.85], ["Al", -2.87, 0.11, 2.85], ["Al", 2.85, 0.11, -2.87], ["Al", -0.04, 2.91, 2.83], ["Al", 2.83, 2.91, -0.05], ["Al", -2.84, 2.91, 0.03], ["Al", 0.03, 2.91, -2.84]], "0": [["As", 1.48, 1.3, 1.48], ["As", -1.47, 1.32, -1.48], ["As", -1.4, -1.47, 1.41], ["As", 1.42, -1.47, -1.41], ["Al", -2.84, 2.75, -0.02], ["Al", 0.02, 2.75, 2.84], ["Al", 2.85, 2.75, 0.01], ["Al", -0.02, 2.75, -2.85], ["Al", -2.84, -0.04, 2.84], ["Al", 2.84, -0.04, -2.84], ["Al", -2.84, -2.89, -0.01], ["Al", 0.0, -2.89, -2.85], ["Al", 0.01, -2.89, 2.85], ["Al", 2.85, -2.89, 0.01], ["Al", -2.87, -0.07, -2.88], ["Al", 2.89, -0.08, 2.88]], "-1": [["As", -1.41, -1.47, 1.41], ["As", 1.4, -1.47, -1.42], ["As", 1.44, 1.46, 1.44], ["As", -1.44, 1.45, -1.45], ["Al", -2.81, -0.01, 2.8], ["Al", 2.8, -0.01, -2.82], ["Al", 2.82, 0.04, 2.82], ["Al", -2.83, 0.04, -2.84], ["Al", 2.82, 2.85, 0.02], ["Al", 2.83, -2.84, -0.02], ["Al", -2.83, 2.85, -0.04], ["Al", 0.03, 2.86, 2.82], ["Al", -0.01, -2.85, 2.83], ["Al", -2.84, -2.85, 0.0], ["Al", -0.04, 2.85, -2.84], ["Al", 0.0, -2.85, -2.85]]}}}, "notes": {"on all the methods": ["Charges from +3 to −3 were calculated, in a supercell of 54 atoms whose images lie 12.0 Å apart. There, at one mean-value k-point, away from Γ, VASP relaxed 54 defect structures with PBEsol, and then, with r²SCAN, the best at each charge that the defect held. A relaxation stops, often at its first step in the second functional, once it is predicted to gain under 4 meV more in the first or 8 meV in the second (16 after its first step), and that gain is counted. One that runs out of steps may have up to 50 meV left. The size correction (after Kumagai and Oba) uses a static permittivity of 10.3. Of the structures in PBEsol, 16 began from random distortions, at charges of +1, 0, −1 and −2. Where PBEsol left other forms near the best there, the lowest few were relaxed in r²SCAN too. That stage found no clearly lower state that is counted.", "Only the nearest neighbours are listed, so longer bonds may be left out.", "Every value leaves out spin–orbit coupling, which in r²SCAN narrows the host's gap by 0.09 eV (5%).", "The host was relaxed with its symmetry kept. On a coarser k-mesh that both codes took, VASP's gap with the supercell's PAW files differs from our DFT code's in HSE06 by +0.011 eV (+0.5%), and in DD-RSH-CAM by +0.055 eV (+2.5%). The conduction-band bottom is set by our DFT code's gap, so depths below it from VASP's cells would change by as much against VASP's own.", "DD-RSH-CAM's share of exact exchange comes from the electronic permittivity in r²SCAN, and wasn't made self-consistent. Fitted to the screening in the random-phase approximation on r²SCAN's bands, its inverse range is 1.19 Å⁻¹.", "The search can still miss a lower structure. In 91 settled defects of a random sample, twelve further random starting structures at each charge that they held lowered the least energy at some Fermi level by over 0.1 eV in 11, in r²SCAN's first supercell. The median of those falls was 0.4 eV (17% of the gap), and the largest 1.9 eV. Counting unstable charges too, 27 of 424 states fell by over 0.1 eV. This record's values include no such further random structures.", "To scale any error here, 0.1 eV is 4.8% of this crystal's gap in HSE06. The tests and other runs of ours that the methods' notes cite mostly used earlier builds of the programs."], "on r²SCAN": ["Aligned by the mean electrostatic potential, HSE06's valence-band top lies 0.24 eV below r²SCAN's, and its conduction-band bottom 0.05 eV above r²SCAN's, whose gap is 1.81 eV with the supercell's settings. Unless it is said below, a deep level stays put while those edges move, so its depth changes by that edge's shift.", "With r²SCAN, VASP also relaxed the states that are stable or nearly so in a larger supercell, of 128 atoms whose images lie 16.1 Å apart, and corrected them likewise. That changed their energies by 0.00 eV at +1, +0.08 eV at 0, +0.05 eV at −1 and −0.08 eV at −2. The results include those changes, while the structures and the relaxation that follows a capture are the first cell's. Any other charge takes the change of the nearest one that was repeated. Counting from the valence-band top, the first cell alone gave (+1/0) at 0.47 eV; (0/−1) at 1.35 eV.", "At a charge of +1, with two unpaired electrons and 81% of the atoms' spin on one Cr, it has 4 As at 2.44 Å, where Al had 4 As at 2.46 Å. At a charge of 0, with three unpaired electrons and 87% of the atoms' spin on one Cr, it has 4 As at 2.47 Å, where Al had 4 As at 2.46 Å. At a charge of −1, with four unpaired electrons and 92% of the atoms' spin on one Cr, it has 4 As at 2.48 to 2.51 Å, where Al had 4 As at 2.46 Å.", "Of that relaxation, 0.04 eV is the correction for the cell's size, mostly for the ions' polarisation beyond it. The motion and its forces are only those within the cell. By the forces that set off that motion, the phonons' mean energy is 34 meV, and so the Huang–Rhys factor is 4.8. That makes the band 0.18 eV wide at half its height in the cold, and 0.23 eV at 300 K. The two states' parabolas cross 2.0 eV up, which is the classical barrier to capture without light. Any error in HSE06's gap passes into these energies. Stiff modes rule the phonons' mean energy, so the Huang–Rhys factor is a lower bound. This isn't the light of a transition within Cr's own d or f shells, which wasn't calculated. In our tests of an earlier version of this method in GaN, emission peaks were 0.15 to 0.9 eV too low, or 4 to 26% of its gap.", "At a charge of +1 at least one starting structure didn't settle, or moved atoms too far out for this cell, and is left out. Where Cr has a partly filled d or f shell, its levels are less sure, since r²SCAN misplaces such a shell.", "No formation energy is given at a charge of +3 or −3, where the spin that lay lowest in PBEsol had some of its charge in a band, so that the one that was kept may be an excited state.", "The chemical potentials rest on energies at 0 K in r²SCAN, by our DFT code, of the elements, the host and any competing phases, each relaxed within its symmetry and searched for lower magnetic states in small cells. Those phases were picked from lists of known and predicted crystals by earlier calculations and learned potentials' estimates, so one may have been missed. Unmeasured cells that seem to be only the host with a little of the guest weren't counted.", "The formation energy depends only on the difference between the two chemical potentials, and other pairs may give the same."], "on HSE06": ["Our DFT code then relaxed the perfect cell and eight of the defect's structures in HSE06, on the same lattice. The perfect cell's atoms hardly moved. The valence-band top is the perfect cell's highest level, moved by HSE06's step from its k-point to the true top, and the gap of 2.1 eV is HSE06's by our DFT code.", "At each structure's end our DFT code searched for a lower electronic state, with the net spin free. The atoms were held in that search, so it can miss a state that is lower only once they have moved. At a charge of +3 it found a state 0.90 eV lower, with a net moment of 2.0 μB, which isn't counted, since a carrier is in a band or a wide orbital there, which gains too much by exchange with itself in so small a cell. At a charge of −3 it found a state 2.47 eV lower, with a net moment of 4.0 μB, which isn't counted, since a carrier is in a band or a wide orbital there, which gains too much by exchange with itself in so small a cell.", "With r²SCAN, VASP also relaxed the states that are stable or nearly so in a larger supercell, of 128 atoms whose images lie 16.1 Å apart, and corrected them likewise. That changed their energies by 0.00 eV at +1, +0.08 eV at 0, +0.05 eV at −1 and −0.08 eV at −2. HSE06 wasn't run in that cell, and its energies at those charges are given the same changes. Any other charge takes the change of the nearest one that was repeated.", "As the Fermi level rises through the gap, the defect's charge goes from +1 to 0, then −1. (+1/0) lies 0.29 eV above the valence-band top and 1.80 eV below the conduction-band bottom. (0/−1) lies 1.06 eV above the valence-band top and 1.03 eV below the conduction-band bottom.", "At a charge of +1, with two unpaired electrons and 74% of the atoms' spin on one Cr, it has 4 As at 2.46 Å, where Al had 4 As at 2.46 Å. At a charge of 0, with three unpaired electrons and 88% of the atoms' spin on one Cr, it has 4 As at 2.48 Å, where Al had 4 As at 2.46 Å. At a charge of −1, with four unpaired electrons and 91% of the atoms' spin on one Cr, it has 4 As at 2.48 to 2.52 Å, where Al had 4 As at 2.46 Å.", "The defect's own relaxation in HSE06 gained 0.03 eV at +3, 0.01 eV at +1, 0.00 eV at 0, 0.01 eV at −1, 0.00 eV at −2 and 0.08 eV at −3.", "At a charge of −1 the defect can capture a hole from the valence-band top, which frees 1.06 eV. The atoms then move, by 2.2 amu^½ Å in mass-weighted distance, and give 0.19 eV to phonons, so the emission peaks at 0.86 eV. Of that relaxation, 0.04 eV is the correction for the cell's size, mostly for the ions' polarisation beyond it. The motion and its forces are only those within the cell. By the forces that set off that motion, the phonons' mean energy is 36 meV, and so the Huang–Rhys factor is 5.3. That makes the band 0.20 eV wide at half its height in the cold, and 0.25 eV at 300 K. The two states' parabolas cross 0.97 eV up, which is the classical barrier to capture without light. Any error in HSE06's gap passes into these energies. Stiff modes rule the phonons' mean energy, so the Huang–Rhys factor is a lower bound. This isn't the light of a transition within Cr's own d or f shells, which wasn't calculated. This hybrid's light, as it's calculated here, wasn't checked against measurement.", "At a charge of +1 at least one starting structure didn't settle, or moved atoms too far out for this cell, and is left out. Where Cr has a partly filled d or f shell, its levels are less sure, since its starting structures and spins come from semilocal functionals, and a hybrid too can misplace such a shell."], "on DD-RSH-CAM": ["Our DFT code then relaxed the perfect cell and eight of the defect's structures in DD-RSH-CAM, on the same lattice. The perfect cell's atoms hardly moved. The valence-band top is the perfect cell's highest level, moved by DD-RSH-CAM's step from its k-point to the true top, and the gap of 2.2 eV is DD-RSH-CAM's by our DFT code. DD-RSH-CAM's share of exact exchange falls from 100% at short range to 12% at long range, which is the inverse of the crystal's electronic permittivity, and is half way between at 0.4 Å.", "At each structure's end our DFT code searched for a lower electronic state, with the net spin free. The atoms were held in that search, so it can miss a state that is lower only once they have moved. For the states that count it found none more than 0.03 eV lower.", "With r²SCAN, VASP also relaxed the states that are stable or nearly so in a larger supercell, of 128 atoms whose images lie 16.1 Å apart, and corrected them likewise. That changed their energies by 0.00 eV at +1, +0.08 eV at 0, +0.05 eV at −1 and −0.08 eV at −2. DD-RSH-CAM wasn't run in that cell, and its energies at those charges are given the same changes. Any other charge takes the change of the nearest one that was repeated.", "As the Fermi level rises through the gap, the defect's charge goes from +1 to 0, then −1. (+1/0) lies 0.23 eV above the valence-band top and 2.01 eV below the conduction-band bottom. (0/−1) lies 0.86 eV above the valence-band top and 1.37 eV below the conduction-band bottom.", "That puts (+1/0) 1.53 eV and (0/−1) 0.77 eV below HSE06's conduction-band bottom.", "At a charge of +1, with two unpaired electrons and 70% of the atoms' spin on one Cr, it has 4 As at 2.50 to 2.53 Å, where Al had 4 As at 2.46 Å. At a charge of 0, with three unpaired electrons and 86% of the atoms' spin on one Cr, it has 4 As at 2.50 Å, where Al had 4 As at 2.46 Å. At a charge of −1, with four unpaired electrons and 93% of the atoms' spin on one Cr, it has 4 As at 2.51 to 2.56 Å, where Al had 4 As at 2.46 Å.", "In DD-RSH-CAM some of the charge is in a band at a charge of +3 and −3, so those are left out.", "The defect's own relaxation in DD-RSH-CAM gained 0.10 eV at +1, 0.03 eV at 0, 0.03 eV at −1 and 0.01 eV at −2.", "At a charge of 0 the defect can capture an electron from the conduction-band bottom, which frees 1.37 eV. The atoms then move, by 2.2 amu^½ Å in mass-weighted distance, and give 0.21 eV to phonons, so the emission peaks at 1.16 eV. Of that relaxation, 0.04 eV is the correction for the cell's size, mostly for the ions' polarisation beyond it. The motion and its forces are only those within the cell. By the forces that set off that motion, the phonons' mean energy is 36 meV, and so the Huang–Rhys factor is 5.9. That makes the band 0.20 eV wide at half its height in the cold, and 0.26 eV at 300 K. The two states' parabolas cross 1.6 eV up, which is the classical barrier to capture without light. Any error in DD-RSH-CAM's gap passes into these energies. Stiff modes rule the phonons' mean energy, so the Huang–Rhys factor is a lower bound. This isn't the light of a transition within Cr's own d or f shells, which wasn't calculated. This hybrid's light, as it's calculated here, wasn't checked against measurement.", "At a charge of +1 at least one starting structure didn't settle, or moved atoms too far out for this cell, and is left out. Where Cr has a partly filled d or f shell, its levels are less sure, since its starting structures and spins come from semilocal functionals, and a hybrid too can misplace such a shell."]}, "run_times": ["HSE06 single point, with a search for lower states, in our DFT code, 2 runs (54 atoms): 189 to 395 s each on 8 vCPUs (AMD EPYC).", "HSE06 relaxation, with a search for lower states, in our DFT code, 10 runs (54 atoms): 86 to 1,891 s each on 8 vCPUs (AMD EPYC, Intel Xeon).", "HSE06 band edges of the host in our DFT code (2 atoms): 9 s on 16 vCPUs (Intel Xeon).", "DD-RSH-CAM single point, with a search for lower states, in our DFT code, 2 runs (54 atoms): 197 to 1,425 s each on 8 vCPUs (AMD EPYC, Intel Xeon).", "DD-RSH-CAM relaxation, with a search for lower states, in our DFT code, 9 runs (54 atoms): 96 to 3,584 s each on 8 vCPUs (AMD EPYC, Intel Xeon).", "DD-RSH-CAM band edges of the host in our DFT code (2 atoms): 14 s on 16 vCPUs (Intel Xeon).", "HSE06 single point of a reference in our DFT code, 2 runs (1 to 2 atoms): 7 to 29 s each on 8 vCPUs (AMD EPYC).", "r²SCAN single point, with a search for lower states, in our DFT code, 4 runs (54 atoms): 71 to 367 s each on 8 vCPUs (Intel Xeon).", "r²SCAN single point of a reference in our DFT code, 2 runs (1 to 2 atoms): 4 to 8 s each on 8 vCPUs (AMD EPYC)."]}